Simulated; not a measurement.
{"formula": "MoO3", "space_group": "Pna2_1", "property": "band gap under pressure", "method": {"name": "r²SCAN, from cells of slightly less and more volume with the shape and atoms relaxed, at 0 K", "program": "dft", "known_error": "In our tests of r²SCAN on nine mostly stiff crystals without moments, the gap's dE/d ln V was on average 1.0 eV from the measured one and its dE/dP 7 meV per GPa, though a soft crystal's error per GPa can be many times that."}, "notes": ["The remaining notes are on the crystal's structure and ground state.", "The gap in r²SCAN is typically 20 to 30% too narrow, by our tests."], "caution": "Some of these results are doubtful; see the notes after them.", "values": {"gap_slope_with_pressure_meV_per_GPa": 24.8, "gap_slope_with_log_volume_eV": -0.67, "least_direct_gap_slope_with_log_volume_eV": -1.12, "hydrostatic_bulk_modulus_GPa": 26.8}, "structure": {"cell": {"a": 5.587, "b": 5.423, "c": 7.164}, "sites": [["Mo", "4a", 0.0834, 0.006, 0], ["O", "4a", 0.0083, 0.9309, 0.2479], ["O", "4a", 0.1987, 0.2867, 0.4594], ["O", "4a", 0.2512, 0.7711, 0.5362]], "relaxed_in": "r²SCAN", "starting_structure": "a calculated one from the Alexandria database"}, "ground_state": {"method": "r²SCAN", "program": "dft", "energy_above_hull_meV_per_atom": 0, "band_gap_eV": 2.19, "magnetic_order": "none"}, "notes_on_the_results": {"notes": ["With 2% less and more volume (steps of 0.02 in ln V), and the shape and atoms relaxed, the pressure changes by +0.58 and −0.49 GPa, which is a bulk modulus of 26.8 GPa. Each 1% of volume changes a by 0.34%, b by 0.53% and c by 0.13%.", "The r²SCAN gap changes by +16 meV when squeezed and by −10 meV when stretched, so dE/d ln V is −0.67 eV and dE/dP is 24.8 meV per GPa. The two sides differ, so that slope is rough.", "The least direct gap changes by +26 meV when squeezed and by −19 meV when stretched, so its dE/d ln V is −1.12 eV and its dE/dP is 41.6 meV per GPa.", "Its elastic constants didn't settle whether the structure is mechanically stable, and these results are for it with its symmetry kept.", "A slope of under 1 eV in the volume is within the method's error, so even its sign is unsure."]}, "run_times": {"this_property": ["r²SCAN relaxation in a fixed cell, 6 runs (16 atoms, 200 k-points): from 11 s (1 step) to 37 s (6 steps) on 16 vCPUs, summing to 2.5 min.", "r²SCAN single point with band energies, 3 runs (16 atoms, 48 k-points, bands at 43 k-points): 19 to 20 s each on 4 vCPUs (AMD EPYC), summing to 58 s.", "Together these used 44 vCPU-minutes."]}}